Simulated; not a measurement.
{"film": "amorphous In–Ga oxide (In:Ga = 3:1)", "defect": "an oxygen vacancy", "method": "Plane-wave PAW DFT in VASP 6.6.1, with the potentials In_d, Ga_d_GW, Zn, O and H, at 450 eV, in a periodic amorphous cell of about 72 metal atoms, made self-consistent at the one k-point (¼, ¼, ¼). Each run begins with a rough one in PBEsol, which in a charged cell gives a BRMIX warning, as it starts from neutral atoms. Every run is a single point at a structure that r²SCAN relaxed in our DFT code, in a cell that a learned potential had quenched. A defect's structure is a minimum from a search about one site. It needn't be the lowest there, nor its charge the stable one. The cell has one defect for about 100 O, and a uniform background cancels any charge. Its O are matched to the perfect film's by the least movement, which also names any vacant site, and a distance from the defect is from the nearest of that site and its H. r²SCAN and LAK are meta-GGAs, and HSE06 is a screened hybrid. A quadrupole coupling, as NMR sees it, is C_Q = eQV_zz/h, where V_zz is the largest principal value in size of the electric field gradient at the nucleus, with the atoms at rest and no spin. η is that tensor's asymmetry, from 0 to 1, and near 1 the sign of C_Q means little. Q is 2.85783 for ²H, −25.58 for ¹⁷O, 772 for ¹¹⁵In, 107 for ⁷¹Ga and 122 for ⁶⁷Zn, in mb (Pyykkö, Mol. Phys. 116, 1328, 2018), the last good to 8%. The cores are frozen, so their polarisation is left out. The atoms described are any H, any hydroxyl's O, the nearest metal to any H on metal and, where electrons are trapped, the nearby metal or pair of metals whose spheres gain most s electrons in r²SCAN. Beside an H, those must also match the metals that hold the electrons in our DFT code. If that leaves no O or no metal, the most changed one is added, which is that within 4 Å whose 1s level the defect moves most, up or down. In, Ga and Zn count as bonded to O within 2.65, 2.35 and 2.5 Å, and to H within 2.45, 2.2 and 2.25, and H to O within 1.3.", "film's_making": "The film is modelled by 8 cubic, periodic and stoichiometric cells of 180 atoms, with no surface and no hydrogen of their own. A learned potential cooled each from a melt, at 10 K/ps from 1,900 to 700 K, at no pressure. r²SCAN relaxed the cells to zero pressure, though a cube keeps a shear stress of about 1 GPa, and aged them: it put a vacancy (neutral, and +2) or a proton at each O, or a hydride beside each metal atom, relaxed, undid that and relaxed again, and kept any form that was over 0.04 eV lower with no O–O or metal–metal bond. A wider search can still find lower ones. A sputtered or ALD film isn't made so, and its structure may differ.", "known_errors": "Against PySCF's r²SCAN with all electrons in 11 small molecules, the gradients at In, Ga and Zn were on average 10 to 12% too small with the usual potentials, and 2 to 4% with semicore ones, which free the next s and p shells. With either they were about 4% too small at O, and 3% too large at H. In four cells of amorphous InGaZnO₄, semicore potentials raised In's by 10%, Ga's by 9% and Zn's by 4%. No value here is corrected for that. In five defects' cells with the usual potentials, a cutoff of 600 eV or four k-points moved an element's in r²SCAN by under 1% on average. No larger cell was tried, and no second code has repeated a film.", "lab_check": "Against seven measured couplings of Zn, Ga and O in crystalline oxides and hydroxides, r²SCAN's median miss was 20%, which misses our bar of 15%, LAK's 20% and HSE06's 18%. r²SCAN's were 20 to 26% too small at three Ga, 43% at the one Zn, and up to 17% too large at three O. With semicore potentials, which we tried afterwards, its median miss was 18%. We found none at In or H, or in a film.", "series": "Quadrupole couplings: oxygen vacancies in amorphous In–Ga oxide (In:Ga = 3:1)", "cell": {"name": "cell 7, site 156", "atoms_with_no_defect": "In54 Ga18 O108", "side_Å": 13.26, "film's_density_g/cm³": 6.51}, "charge": "+2", "metals_about_the_vacant_site_in_the_perfect_film": "In4", "atoms_within_4_Å_of_the_defect_or_described_below,_by_their_numbers_in_this_cell,_xyz_in_Å": "the vacant site: 0.00 0.00 0.00; In 20: 0.01 -0.27 -2.16; In 49: 1.57 -1.51 0.92; O 110: 1.55 -1.46 -1.15; O 126: -1.83 -0.89 -1.41; O 165: 0.85 -0.35 2.39; In 14: 1.67 2.11 -0.09; O 154: -0.97 1.86 1.78; In 19: -2.04 -1.76 0.54; O 133: -0.12 -2.74 0.80; O 86: 1.53 1.18 -2.11; O 116: 2.95 0.44 0.26; O 160: -0.16 3.14 -0.64; In 50: -1.08 0.22 3.09; O 138: -2.54 2.09 -1.29; O 163: -2.36 -1.32 2.50; In 4: 3.23 -0.03 -1.81; O 114: 1.89 2.56 1.98; O 132: -0.78 1.33 -3.43; In 21: -2.56 2.69 0.66; O 131: 0.10 -1.97 -3.32", "about_this_form": ["The film doesn't go back once this defect is undone, so its changes include a lasting rearrangement."], "nuclei": [{"nucleus": "¹⁷O of atom 133", "is": "the most changed O within 4 Å", "neighbours_(and_how_many_O_each_metal_has)": "In at 2.10 Å (5 O), In at 2.14 Å (5 O), In at 2.18 Å (5 O)", "from_the_defect_Å": 2.86, "in_the_perfect_film": "In at 2.05 Å (4 O), In at 2.14 Å (6 O), In at 2.22 Å (6 O), In at 2.51 Å (6 O)", "moved_from_there_Å": 0.69, "in_the_perfect_film_in_r²SCAN": {"C_Q_MHz": -1.64, "η": 0.83}, "C_Q_MHz": {"r²SCAN": 5.14, "LAK": 4.81, "HSE06": 5.42}, "η": {"r²SCAN": 0.39, "LAK": 0.43, "HSE06": 0.38}}, {"nucleus": "¹¹⁵In of atom 20", "is": "the most changed metal within 4 Å", "neighbours": "O at 2.06, 2.08, 2.10, 2.19 and 2.20 Å; nearest metal Ga at 3.24 Å", "from_the_defect_Å": 2.18, "in_the_perfect_film": "O at 2.06, 2.08, 2.11, 2.14 and 2.16 Å; nearest metal In at 3.24 Å", "moved_from_there_Å": 0.17, "in_the_perfect_film_in_r²SCAN": {"C_Q_MHz": 180, "η": 0.69}, "C_Q_MHz": {"r²SCAN": 222, "LAK": 219, "HSE06": 234}, "η": {"r²SCAN": 0.85, "LAK": 0.86, "HSE06": 0.86}}], "other_atoms_within_4_Å": {"columns": "the atom (and its neighbours), its distance from the defect in Å, C_Q in MHz in the perfect film in r²SCAN, the same here in r²SCAN, LAK and HSE06, and η here in r²SCAN", "rows": ["In 49 (5 O, was 6 O) 2.36 142 286 284 299 0.35", "O 110 (In4) 2.42 2.60 -1.83 -1.80 -1.87 0.86", "O 126 (In4) 2.48 1.16 1.57 1.48 1.62 0.65", "O 165 (In3) 2.56 4.38 5.23 4.71 5.55 0.03", "In 14 (5 O, was 7 O) 2.69 122 153 150 161 0.79", "O 154 (In3, was In4) 2.75 3.48 4.02 3.64 4.33 0.42", "In 19 (5 O, was 6 O) 2.75 -345 -304 -301 -322 0.42", "O 86 (In4) 2.86 1.96 1.64 1.62 1.68 0.57", "O 116 (In4) 2.99 3.58 -3.76 -3.50 -3.94 0.70", "O 160 (In2Ga, was In3Ga) 3.21 -3.21 -4.20 -4.07 -4.33 0.52", "In 50 (5 O) 3.29 186 147 145 155 0.78", "O 138 (In2Ga) 3.53 5.16 5.83 5.41 6.11 0.21", "O 163 (In3) 3.68 6.30 6.06 5.70 6.31 0.15", "In 4 (6 O, was 5 O) 3.70 355 182 179 190 0.70", "O 114 (In4) 3.75 2.75 -2.62 -2.48 -2.75 0.34", "O 132 (In2Ga2) 3.76 -2.32 -2.29 -2.21 -2.35 0.47", "In 21 (5 O, was 6 O) 3.77 -206 -174 -172 -183 0.23", "O 131 (In4) 3.86 2.42 2.98 2.80 3.10 0.73"]}, "run_times": ["r²SCAN ground state, with core levels and field gradients, in VASP, 2 runs (179 to 180 atoms): 647 to 654 s each on 16 vCPUs (AMD EPYC, Intel Xeon).", "LAK ground state, with core levels and field gradients, in VASP (179 atoms): 1,079 s on 16 vCPUs (AMD EPYC).", "HSE06 ground state, with core levels and field gradients, in VASP (179 atoms): 2,564 s on 16 vCPUs (AMD EPYC)."]}